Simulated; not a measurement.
{"formula": "Sr8PtSi2O14", "space_group": "C2", "property": "point defect", "of": {"defect": "interstitial O"}, "method": {"name": "r²SCAN supercell at one k-point, searched from several starting structures in PBEsol, corrected for its size, and set against HSE06's band edges", "program": "VASP 6.6.1, with our DFT code for the band edges and the permittivity, and pydefect 0.10.1 for the correction", "known_error": "This sort of defect wasn't checked systematically, but donors' levels deeper than 0.1 eV were 0.4 eV from measured ones on average, and anion vacancies' 0.6 eV; formation energies were 0.5 eV off for Schottky and Frenkel pairs, nearly all in halides, and a like calculation of neutral oxygen vacancies was 0.8 eV off."}, "notes": ["Charges from 0 to −2 were calculated, in a supercell of 100 atoms whose images lie 10.1 Å apart. There, at one mean-value k-point, away from Γ, VASP relaxed nine defect structures with PBEsol, and then, with r²SCAN, the best at each charge that the defect held. A relaxation stops, often at its first step in the second functional, once it is predicted to gain under 4 meV more in the first or 8 meV in the second, and that gain is counted. One that runs out of steps may have up to 50 meV left. The size correction (after Kumagai and Oba) uses a static permittivity of 12.1 to 19.3 by axis.", "The band edges are HSE06's, by our DFT code, 4.0 eV apart. Aligned by the mean electrostatic potential, HSE06's valence-band top lies 0.89 eV below r²SCAN's, and its conduction-band bottom 0.47 eV above r²SCAN's, whose gap is 2.67 eV with the supercell's settings. These values leave out spin–orbit coupling, which narrows the ground state's gap by 0.10 eV. Unless it is said below, a deep level stays put while those edges move, so its depth changes by that edge's shift.", "Only its likeliest places were calculated, so a lower one may have been missed. Only the nearest neighbours are listed, so longer bonds may be left out.", "The remaining notes are on the crystal's structure and ground state.", "In our tests on compounds of Rh, Ir, Pd, Pt or Au with oxygen or a halogen, the gap in r²SCAN was typically 30 to 50% narrower than HSE06's, which may itself be too wide."], "caution": "Some of these results are doubtful; see the notes after them.", "values": {"stable_charges": null, "transition_levels": null, "formation_energy_with_fermi_level_at_valence_band_top_eV": null, "formation_energy_with_fermi_level_in_mid_gap_eV": null}, "structure": {"cell": {"a": 18.93, "b": 5.729, "c": 7.183, "beta": 110.54}, "sites": [["Sr", "4c", 0.0225, 0, 0.8007], ["Sr", "4c", 0.0924, 0.4808, 0.4596], ["Sr", "4c", 0.167, 0.5014, 0.9956], ["Sr", "4c", 0.1852, 0.9958, 0.292], ["Pt", "2a", 0, 0.5003, 0], ["Si", "4c", 0.1712, 0.9787, 0.7063], ["O", "4c", 0.0383, 0.5033, 0.7598], ["O", "4c", 0.0802, 0.261, 0.1414], ["O", "4c", 0.0799, 0.7381, 0.1406], ["O", "4c", 0.0874, 0.0205, 0.541], ["O", "4c", 0.1737, 0.0283, 0.9315], ["O", "4c", 0.1974, 0.7086, 0.6965], ["O", "4c", 0.2302, 0.1551, 0.6565]], "relaxed_in": "r²SCAN", "starting_structure": "a calculated one from the Materials Project"}, "ground_state": {"method": "r²SCAN", "program": "our DFT code", "energy_above_hull_meV_per_atom": 3, "magnetic_order": "none"}, "notes_on_the_results": {"notes": ["The defect's levels aren't settled, since at a charge of −2 the whole cell rearranged. Started from the same rearrangement, the perfect supercell gains nothing that matters in PBEsol, so the rearrangement is the defect's own, and reaches too far for this cell.", "The study goes on without counting those runs of the defect, so none of the numbers below is settled. As the Fermi level rises through the gap, the defect's charge goes from 0 to −1, then −2. (0/−1) lies 1.56 eV above the valence-band top and 2.47 eV below the conduction-band bottom. (−1/−2) lies 1.73 eV above the valence-band top and 2.30 eV below the conduction-band bottom: its hole traps itself on a single O (one with 5 Sr neighbours). That comes from the closed shell's own orbital, counted from the band edge, which avoids the self-interaction that spreads such a carrier. This level moves with that edge, so HSE06's shift is no part of its depth.", "At a charge of −2, it has 5 Sr at 2.28 to 2.61 Å and 2 O at 2.70 to 2.77 Å, and one O atom has moved 0.9 Å away from it. At a charge of 0, it has 1 O at 1.48 Å. At a charge of −1 the defect has the trapped hole. 60% of its orbital is on one O, with 9% on one Pt and 18% in all on two more O nearby. The first O's 5 bonds to Sr, of 2.28 to 2.61 Å, lengthen by between 0.01 and 0.22 Å.", "Formation energy, not settled: 0.51 eV with the Fermi level in mid-gap (1.25 eV at the valence-band top and −3.53 eV at the conduction-band bottom), under the conditions of growth that favour the defect most, with a chemical potential, counted from the element at 0 K, of −1.10 eV for O, in equilibrium with O₂ gas at 1000 K and 1 bar. Under the conditions that favour it least, it costs 0.68 eV more. Where the energy is below zero, the defect would form until it had moved the Fermi level. These energies put the crystal 3 meV per atom above its competing phases of other formulas, which is within the functional's error, so it is taken as level with them, which narrows the chemical potentials' range or fixes them.", "At a charge of −1 the defect can capture an electron from the conduction-band bottom, which frees 2.30 eV. Its luminescence isn't settled, since its levels aren't, so these numbers are only for information. The atoms then move, by 3.0 amu^½ Å in mass-weighted distance, and give 0.97 eV to phonons, so the emission peaks at 1.33 eV. Of that relaxation, 0.38 eV is the correction for the cell's size, mostly for the ions' polarisation beyond it. The motion and its forces are only those within the cell. By the forces that set off that motion, the phonons' mean energy is 45 meV, and so the Huang–Rhys factor is 22. That makes the band 0.49 eV wide at half its height in the cold, and 0.59 eV at 300 K. The two states' parabolas cross 0.45 eV up, which is the classical barrier to capture without light. Any error in HSE06's gap passes into these energies.", "At a charge of −2 at least one starting structure didn't settle, or rearranged the whole cell, and is left out. No run was made at a positive charge, since the search stops where PBEsol shows no level of the defect's own for more holes, so such a state isn't ruled out.", "These further numbers aren't settled. Another state at a charge of −2 isn't counted, since the whole cell rearranged. If it is counted, then by r²SCAN's own states, at 0, −1 and −2, without the trapped one, (0/−2) lies 1.52 eV above the valence-band top. The formation energy in mid-gap is then 0.25 eV, under the conditions of growth that favour the defect most."]}, "run_times": {"this_property": ["Our DFT code, r²SCAN single point (25 atoms, 24 k-points): 17 s on 4 vCPUs (AMD EPYC).", "Our DFT code, HSE06 single point with band energies (25 atoms, 36 k-points, bands at 3 k-points): 3.5 min on 16 vCPUs (AMD EPYC).", "Our DFT code, r²SCAN single point with band energies (25 atoms, 48 k-points, bands at 4 k-points): 38 s on 4 vCPUs (AMD EPYC).", "Our DFT code, r²SCAN DFPT Γ-point phonons, permittivity and Born charges with their ground state (25 atoms, 48 k-points, further k-points of its own for the field's response): 2.1 min on 16 vCPUs (AMD EPYC).", "pydefect, finite-size charge corrections, 14 runs: 2 to 5 s each on 4 vCPUs, summing to 40 s.", "Its runs, timed or not, include those on the perfect crystal, and any on an element, but not those behind its hull of competing phases."]}}